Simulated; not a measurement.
{"title": "NH₂* → NH* + H*, at two bonded surface atoms (C–NH₂ and bare C) on otherwise H-covered diamond(110)", "sort": "decomposition of an adsorbed fragment", "process": "epitaxy on diamond from the vapour, or its doping, pretreatment or contamination", "equation": "NH₂* → NH* + H*", "surface": "H-covered diamond(110): unreconstructed. Each dangling bond bears H, except at the reacting site. The site is two bonded surface atoms (C and C), of which the first bears NH₂ and the second nothing. What it costs to uncover a site isn't counted. In the equation, * marks a group on the surface.", "series": [{"series": "decomposition of an adsorbed fragment, as the reaction changes (crystal: diamond; face: (110); cover of the other sites: H; site: two bonded surface atoms; other atom's group: nothing)", "what_changes": "the reaction", "here": "NH₂* → NH* + H*, at two bonded surface atoms (C–NH₂ and bare C)"}, {"series": "decomposition of an adsorbed fragment, as the face changes (reaction: NH₂* → NH* + H*; crystal: diamond; cover of the other sites: H; other atom's group: nothing)", "what_changes": "the face", "here": "(110), at two bonded surface atoms (C–NH₂ and bare C)"}], "method": {"slab": "The slab has 4 atomic layers, and was built at the bulk's r²SCAN+rVV10 lattice constants. Its lowest layer is held, as is the underside's ending of H. The top's reconstruction and cover were chosen, and weren't tested against others. For this record DFT relaxed all but the 48 held atoms of the slab's 145 (C₉₆H₄₈N), in a periodic cell of 10.06 by 10.67 Å at 90° (1.07 nm²) that is 20 Å high. Any DFT that went into making the slab beforehand, as for its lattice constants, was done in our DFT code, another plane-wave PAW code.", "dft": "Plane-wave PAW DFT in VASP 6.6.1, with a cutoff of 500 eV, a 2×2 mesh of k-points shifted from Γ by 0.5 and 0.5 of a step, Gaussian smearing of 0.02 eV and a dipole correction. The PAW datasets are VASP's C_GW_new, H_GW and N_GW_new, whose projectors are applied in real space on slabs. Structures were converged on r²SCAN+rVV10's own forces, to 0.03 eV/Å unless a doubt says otherwise, by our optimiser, in which a learned potential only chooses the next point. Each energy is then a single point from a fresh start, with its total moment held at a whole number. Where a closed shell on a slab had orbitals that polarise easily, or a narrow gap, a start with opposed moments was tried too, and a triplet if that won, if the gap was narrow or, in r²SCAN+rVV10, if one atom had filled and empty levels close together. A molecule with a small gap was tried at other total moments. Other methods began from r²SCAN+rVV10's moments, and on a slab kept an open shell's total. The lowest state is given, and that search can miss a lower one. The values in HSE06-D3(BJ), rev-vdW-DF2 and RPBE are such single points on r²SCAN+rVV10's structures, and not those methods' own minima or saddles. RPBE has no dispersion term, so can put a state that dispersion binds, as it does a large adsorbed molecule, far too high. Short launches in RPBE start each run, seed its spins, and print the charges of r²SCAN+rVV10's orbitals, which they then hold still. Their energies and forces, of which VASP can warn, aren't used.", "search": "Paths were searched with the potential PET-MAD (PET-MAD-S 1.6, learned from r²SCAN without spin), with D3(BJ) added. From 1 choice of reacting atoms it relaxed 95 poses with the bonds half made, tried to climb from 1 of them to saddles, and drove the bonds from 10 other starts, and found 11 paths, repeats included. One of the lowest paths was then tried in DFT. Each saddle has a negative curvature in DFT, and was followed down on both sides. A lower path, or another reaction altogether, may exist.", "clusters": "A value “on a cluster” is the slab's in HSE06-D3(BJ), plus the named method's less HSE06-D3(BJ)'s on C4H10N, which is cut from each structure around the reacting atoms, with H on its 7 cut bonds. A gas is its own cluster. Those runs are PySCF's, all-electron and scalar-relativistic (X2C), with density fitting and no counterpoise correction. The functionals are in x2c-TZVPPall with added diffuse functions, and the VV10 and rVV10 terms are evaluated on densities that were converged without them. CCSD(T) is on restricted Hartree–Fock orbitals in x2c-TZVPPall, with a frozen core, and without the empty natural orbitals that MP2 and HSE06 hardly fill. MP2 adds those orbitals and the step to x2c-QZVPPall with diffuse functions, without extrapolating. Whatever the cluster leaves out, such as most of a molecule's binding by dispersion, stays the hybrid's. As a test of the cut, the change from r²SCAN+rVV10 to HSE06-D3(BJ) in the barrier differs by 0.01 eV between cluster and slab, or 1% of that value. In six other cases, ωB97M-V's values on a cluster lay a mean 0.07 eV (6%) from its values on the whole slab in our DFT code, mostly binding more, and 0.19 eV (25%) for one adsorption.", "zero_point_terms": "They are harmonic, from the vibrations of 8 atoms at and around the reacting bonds, with all the others held. Each is for r²SCAN+rVV10's own states, and needn't suit a method whose value is between others. DFT's are from central differences of 0.03 Å, which soften the turning of an X–H, so that a free H₂'s or HF's reads up to about 200i cm⁻¹. "}, "known_errors": ["This sort of step missed our check against measurements. Against a barrier that we estimated from the measured lifetime of SiH₃ on Si(001) and an assumed prefactor, with zero-point terms added and the lowest of our mechanisms, r²SCAN+rVV10 was 0.34 eV too low (36% of its size). On the same structures the error was 0.34 eV (37%) in HSE06-D3(BJ), 0.53 eV (56%) in rev-vdW-DF2, 0.40 eV (43%) in RPBE. These checks, and any counts of repeated searches, are from calculations in our DFT code, another code. On our DFT code's structures for 81 cases, VASP's barriers and energies differed from that code's by a mean 0.016 eV in r²SCAN+rVV10 (1.4% of their mean size), by 0.009 eV or less in HSE06-D3(BJ) and RPBE (under 1%), and by 0.031 eV in rev-vdW-DF2 (3%). In the 38 quickest of 64 cases that were repeated whole, r²SCAN+rVV10's values differed by a median 0.013 eV (1%). But three of those searches ended with another path or site, and had values up to fourfold, or 1.5 eV, apart.", "In 94 random steps of this kind, a second search with two to four times the tries found a path more than 0.1 eV lower, or one with no barrier, in 6, where barriers averaged 1.0 eV. Six slower ones hadn't ended, and neither search can find a mechanism that wasn't among its routes.", "In our DFT code, a finer k-mesh moved barriers and reaction energies by under 0.01 eV on average (under 1%), and by 0.17 eV at most.", "Energies are electronic ones, extrapolated to no smearing, with no zero-point, thermal or entropy terms and no spin–orbit coupling. They hold for this slab and coverage, and the slab's size wasn't varied for this case."], "reacting_bonds": {"site_and_mechanism": "the group's H moves to a surface C atom that is bonded to its site", "bonds_to_form": ["H144–C6"], "bonds_to_break": ["N143–H144"]}, "outcome": "One saddle was found on the path.", "values": [{"quantity": "barrier", "definition": "The energy of the saddle less that of the surface before the step.", "eV": {"r²SCAN+rVV10": 1.72, "CCSD(T) on a cluster": 1.81, "HSE06-D3(BJ)": 1.78, "rev-vdW-DF2": 1.56, "RPBE": 1.61, "ωB97M-V on a cluster": 1.84}, "agreement": "The slab's 3 methods with dispersion span 0.22 eV, or 13% of r²SCAN+rVV10's value.", "zero_point_term_to_add_eV": {"r²SCAN+rVV10": -0.16}}, {"quantity": "reverse barrier", "definition": "The energy of the saddle less that of the path's end.", "eV": {"r²SCAN+rVV10": 1.72, "CCSD(T) on a cluster": 1.86, "HSE06-D3(BJ)": 1.76, "rev-vdW-DF2": 1.57, "RPBE": 1.57, "ωB97M-V on a cluster": 1.87}, "agreement": "The slab's 3 methods with dispersion span 0.19 eV, or 11% of r²SCAN+rVV10's value.", "zero_point_term_to_add_eV": {"r²SCAN+rVV10": -0.13}}, {"quantity": "reaction energy", "definition": "The energy of the path's end less that of the surface before the step. It's negative where the step releases energy. The product is the minimum in which this path ends, and may not be the lowest.", "eV": {"r²SCAN+rVV10": 0.0, "CCSD(T) on a cluster": -0.05, "HSE06-D3(BJ)": 0.02, "rev-vdW-DF2": -0.01, "RPBE": 0.04, "ωB97M-V on a cluster": -0.03}, "agreement": "The slab's 3 methods with dispersion lie on both sides of zero, and span 0.03 eV.", "zero_point_term_to_add_eV": {"r²SCAN+rVV10": -0.03}}], "rate_constants": {"about": "log₁₀ of rates in s⁻¹ over one saddle at one site, by harmonic transition-state theory. Each takes its method's energies, and r²SCAN+rVV10's quantum vibrations of the atoms that the zero-point terms cover, with those under 50 cm⁻¹ raised to that. The spread is that of the methods with dispersion. It isn't the whole error, since tunnelling, other paths, anharmonic motion and the other atoms' entropy are left out. None is given where a barrier is too low for the theory, or from a molecule that the method binds by under 3kT. They haven't been checked against measurements, and aren't rates of growth or etching.", "tables": [{"of": "From the surface before the step over the saddle.", "rates": [{"celsius": 700, "log10_per_second": {"r²SCAN+rVV10": 4.8, "CCSD(T) on a cluster": 4.4, "HSE06-D3(BJ)": 4.5, "rev-vdW-DF2": 5.7, "RPBE": 5.4, "ωB97M-V on a cluster": 4.2}, "spread_in_decades": 1.5}, {"celsius": 900, "log10_per_second": {"r²SCAN+rVV10": 6.2, "CCSD(T) on a cluster": 5.9, "HSE06-D3(BJ)": 6.0, "rev-vdW-DF2": 6.9, "RPBE": 6.7, "ωB97M-V on a cluster": 5.7}, "spread_in_decades": 1.2}, {"celsius": 1100, "log10_per_second": {"r²SCAN+rVV10": 7.2, "CCSD(T) on a cluster": 6.9, "HSE06-D3(BJ)": 7.0, "rev-vdW-DF2": 7.8, "RPBE": 7.7, "ωB97M-V on a cluster": 6.8}, "spread_in_decades": 1.0}]}, {"of": "Backwards from the path's end over the saddle.", "rates": [{"celsius": 700, "log10_per_second": {"r²SCAN+rVV10": 4.8, "CCSD(T) on a cluster": 4.1, "HSE06-D3(BJ)": 4.6, "rev-vdW-DF2": 5.6, "RPBE": 5.6, "ωB97M-V on a cluster": 4.0}, "spread_in_decades": 1.6}, {"celsius": 900, "log10_per_second": {"r²SCAN+rVV10": 6.3, "CCSD(T) on a cluster": 5.7, "HSE06-D3(BJ)": 6.1, "rev-vdW-DF2": 6.9, "RPBE": 6.9, "ωB97M-V on a cluster": 5.6}, "spread_in_decades": 1.3}, {"celsius": 1100, "log10_per_second": {"r²SCAN+rVV10": 7.3, "CCSD(T) on a cluster": 6.8, "HSE06-D3(BJ)": 7.1, "rev-vdW-DF2": 7.8, "RPBE": 7.8, "ωB97M-V on a cluster": 6.7}, "spread_in_decades": 1.1}]}]}, "notes": ["HSE06-D3(BJ)'s exact exchange is on VASP's coarser grid (PRECFOCK = Fast). "], "states": {"about": "All of these are r²SCAN+rVV10's, unless a key names another method. An atom's number is its place in the cell, and a bonded neighbour is any atom within about 1.3 times the sum of the covalent radii, which at a saddle can be a mere contact. Energies count from the surface before the step, with any arriving gas far away. An imaginary wavenumber is from DFT's curvature along a direction that the optimiser's model gave, so its size is roughly a lower limit. Stiff vibrations are the harmonic ones above 1300 cm⁻¹, of the atoms around the reacting bonds alone. An atom's moment is that within its Voronoi cell. A slab's gap and edges are those of the whole thin slab at its k-points, surface states and underside included, so they aren't the material's own. Those points omit Γ, so they can overstate even the slab's gap, and serve only to compare states. The dipole is the whole cell's, and is positive where its positive end is on top. Bader's charges are from VASP's smooth valence density, in basins that critic2 found, and in tests lay up to 0.23 e from those of our DFT code (about 6% of Si's, and 10% of H's). ", "in_order": [{"state": "the surface before the step", "is": "a minimum", "energy_eV": 0.0, "lengths_Å": {"H144–C6": 2.32, "N143–H144": 1.02}, "stiff_vibrations_per_cm": [1320, 1367, 1629, 3059, 3416, 3504], "bonded_neighbours_Å": {"C6": "C30 1.48, C11 1.49, C10 1.49", "N143": "H145 1.02, H144 1.02, C11 1.49", "H144": "N143 1.02"}, "bader_charges_e": {"C6": -0.08, "N143": -1.14, "H144": 0.39}, "moments_muB": {"cell": 1.0, "C6": 0.68}, "gap_eV": {"r²SCAN+rVV10": 2.22, "HSE06-D3(BJ)": 2.94}, "band_edges_from_the_vacuum_eV": {"r²SCAN+rVV10": {"highest_filled": -3.64, "lowest_empty": -1.43}, "HSE06-D3(BJ)": {"highest_filled": -4.07, "lowest_empty": -1.13}}, "dipole_e_Å": -0.06}, {"state": "the path's start", "is": "a minimum", "energy_eV": 0.0, "lengths_Å": {"H144–C6": 2.31, "N143–H144": 1.02}}, {"state": "the saddle", "is": "a saddle", "energy_eV": 1.72, "lengths_Å": {"H144–C6": 1.38, "N143–H144": 1.41}, "angles_deg": {"N143–H144–C6": 102}, "imaginary_wavenumber_per_cm": 2218, "stiff_vibrations_per_cm": [1305, 1346, 1734, 3092, 3351], "bonded_neighbours_Å": {"C6": "H144 1.38, C11 1.50, C30 1.51, C10 1.51", "N143": "H145 1.03, C11 1.52", "H144": "C6 1.38"}, "bader_charges_e": {"C6": -0.1, "N143": -0.88, "H144": 0.18}, "moments_muB": {"cell": 1.0, "N143": 0.45, "C6": 0.31}, "gap_eV": {"r²SCAN+rVV10": 1.4, "HSE06-D3(BJ)": 2.28}, "dipole_e_Å": -0.2}, {"state": "the path's end", "is": "a minimum", "energy_eV": 0.0, "lengths_Å": {"H144–C6": 1.09, "N143–H144": 2.44}, "stiff_vibrations_per_cm": [1307, 1348, 1366, 3047, 3070, 3350], "bonded_neighbours_Å": {"C6": "H144 1.09, C10 1.52, C30 1.53, C11 1.54", "N143": "H145 1.03, C11 1.45", "H144": "C6 1.09"}, "bader_charges_e": {"C6": 0.05, "N143": -0.88, "H144": -0.04}, "moments_muB": {"cell": 1.0, "N143": 0.72}, "gap_eV": {"r²SCAN+rVV10": 1.44, "HSE06-D3(BJ)": 2.33}, "dipole_e_Å": -0.18}]}, "structures": {"about": "Positions in Å of the reacting groups and the atoms that hold them, with the vacuum along +z. The slab is periodic in its plane, so two bonded atoms may be printed a cell apart. The minima and saddles are r²SCAN+rVV10's.", "the path's start": "C6 3.77 2.70 10.52; C10 2.52 3.52 10.63; C11 5.03 3.48 10.70; C30 3.77 1.77 9.37; N143 4.95 4.05 12.08; H144 4.44 3.37 12.63; H145 5.88 4.07 12.49", "the saddle": "C6 3.77 2.70 10.56; C10 2.51 3.54 10.61; C11 5.03 3.52 10.62; C30 3.77 1.75 9.40; N143 4.78 3.88 12.08; H144 4.02 2.71 11.92; H145 5.63 3.62 12.59", "the path's end": "C6 3.76 2.67 10.62; C10 2.52 3.54 10.62; C11 5.04 3.52 10.69; C30 3.78 1.77 9.38; N143 4.96 4.13 12.00; H144 3.74 2.06 11.53; H145 5.85 3.96 12.48"}, "run_times": ["relaxations with the learned potential PET-MAD and D3(BJ) (145 atoms): 128 s on 8 vCPUs (AMD EPYC).", "search for the step's paths with the learned potential PET-MAD and D3(BJ) (145 atoms): 798 s on 16 vCPUs (AMD EPYC).", "single points of a molecule or a capped cluster in HSE06-D3(BJ), ωB97M-V, r²SCAN+rVV10, in a triple-zeta basis, in PySCF, 3 runs (15 atoms): 190 to 203 s each on 8 vCPUs (AMD EPYC).", "CCSD(T) of a molecule or a capped cluster in a triple-zeta basis, with MP2 in a quadruple-zeta one, in PySCF, 3 runs (15 atoms): 201 to 241 s each on 16 vCPUs (AMD EPYC)."]}